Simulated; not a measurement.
{"formula": "KNa3Cu2As2", "space_group": "Pm", "property": "electric field gradients and quadrupole couplings", "method": {"name": "r²SCAN", "program": "dft", "known_error": "In our tests on 74 crystals, 83 quadrupole couplings of various elements lay typically 10% from the measured ones, and within 25% four times in five, though small ones can be far off."}, "notes": ["The gradients are for atoms at rest. Vzz is the tensor's principal value of largest size. A coupling is the size of eQVzz/h, for the isotope's tabulated quadrupole moment Q (Stone, IAEA, INDC(NDS)-0833, 2021). A site's number counts its element's sites in the structure's order."], "caution": "Some of these results are doubtful; see the notes after them.", "structure": {"cell": {"a": 5.634, "b": 5.35, "c": 6.162, "beta": 103.39}, "sites": [["K", "1a", 0, 0, 0], ["Na", "1a", 0.3632, 0, 0.6686], ["Na", "1b", 0.0921, 0.5, 0.3613], ["Na", "1b", 0.7348, 0.5, 0.6825], ["Cu", "2c", 0.556, 0.2532, 0.1878], ["As", "1a", 0.7969, 0, 0.4581], ["As", "1b", 0.3145, 0.5, 0.9133]], "relaxed_in": "r²SCAN", "starting_structure": "a calculated one from the Open Quantum Materials Database"}, "values": {"sites": {"K": {"Vzz_1e21_V_per_m2": -1.57, "asymmetry": 0.04, "isotope": "39K", "quadrupole_coupling_size_MHz": 2.29, "highest_NQR_line_MHz": 1.15}, "Na1": {"Vzz_1e21_V_per_m2": 0.38, "asymmetry": 0.89, "isotope": "23Na", "quadrupole_coupling_size_MHz": 0.967, "highest_NQR_line_MHz": 0.543}, "Na2": {"Vzz_1e21_V_per_m2": -0.48, "asymmetry": 0.27, "isotope": "23Na", "quadrupole_coupling_size_MHz": 1.21, "highest_NQR_line_MHz": 0.613}, "Na3": {"Vzz_1e21_V_per_m2": 0.5, "asymmetry": 0.62, "isotope": "23Na", "quadrupole_coupling_size_MHz": 1.25, "highest_NQR_line_MHz": 0.662}, "Cu": {"Vzz_1e21_V_per_m2": -8.57, "asymmetry": 0.22, "Vzz_axis": "towards a neighbouring As", "isotope": "63Cu", "quadrupole_coupling_size_MHz": 45.6, "highest_NQR_line_MHz": 23.0}, "As1": {"Vzz_1e21_V_per_m2": -5.37, "asymmetry": 0.13, "isotope": "75As", "quadrupole_coupling_size_MHz": 40.3, "highest_NQR_line_MHz": 20.2}, "As2": {"Vzz_1e21_V_per_m2": -3.54, "asymmetry": 0.87, "isotope": "75As", "quadrupole_coupling_size_MHz": 26.6, "highest_NQR_line_MHz": 14.9}}}, "ground_state": {"method": "r²SCAN", "program": "dft", "energy_above_hull_meV_per_atom": 24, "magnetic_order": "none"}, "notes_on_the_results": {"notes": ["By Löwdin's projections, Cu's d orbitals hold 9.81 electrons, and dxy + dx²−y² − (dxz + dyz)/2 − dz² is +0.13, with z along the axis of Vzz. These counts move charge from anions to cations, so they compare only between sites with like neighbours, and to about 0.03 electron. A positive imbalance makes Vzz more positive, but uneven p orbitals, which aren't counted, often outweigh it.", "Where the asymmetry is near 1, Vzz's sign and axis say little.", "The remaining notes are on the crystal's structure and ground state.", "At its size, the gap in r²SCAN is typically 20 to 40% too narrow, by our tests, and can be under half the real one."]}, "run_times": {"this_property": ["r²SCAN single point with electric field gradients (8 atoms, 200 k-points): 35 s on 4 vCPUs (Intel Xeon).", "r²SCAN single point (8 atoms, 200 k-points): 47 s on 4 vCPUs (Intel Xeon).", "Together these used 5.5 vCPU-minutes."]}}